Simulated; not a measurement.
{"material": "amorphous SiO₂/largely crystalline HfO₂ with an oxide layer of Ga, at 3.6×10¹⁴ cations/cm²", "family": "thinner and thicker dipole layers between amorphous silica and largely crystalline hafnia", "design": {"dopant": "Ga", "codopant": null, "share": 50, "cations": 4}, "added_cations_1e14_per_cm2": {"Ga": 3.63}, "method": "Learned potentials made this structure. NEP89 quenched the two films, and PET-MAD relaxed them, and then, with every mass set to 25 u, melted the middle of the stack at 5000 K, held it at 3200 K for 4.5 ps, cooled it to 1400 K in 9 ps and then to 100 K, and relaxed it. r²SCAN at 500 eV (PAW, Γ point, dipole correction) then relaxed it for up to 12 steps, towards 0.12 eV/Å. Atoms tagged 0 stayed where the potentials put them, and those tagged 2 moved as one body. The undoped stacks' and crystalline oxides' values were calculated beforehand in the DFT code, with the same PAW files. A threshold shift is the vacuum step of a blank, which is the same stack with a layer of HfO₂, less this stack's. The blank's layer has as many cations as this one. What HSE06 adds to the blank is taken from a blank with eight. No cell was tested for whether bonds still join the silica to the hafnia.", "check_against_measurements": "At this dose the method failed its check. With La, Al and Y, mean shifts from the blank were 0.165 V off, where predicting no shift gives 0.166, though the three came out in the measured order. From the stack with no layer, which wasn't the check's zero, they were 0.05 V off. The measured values were interpolated or scaled from other doses, and the other elements and quantities are unchecked at this one. No measured shift was compared for Ga.", "limits": "There is no silicon channel, gate metal or fixed charge, and the layer was put at the interface by hand. The potentials have no explicit long-range electrostatics. PET-MAD's energies favour large dipoles more than r²SCAN's do, so it probably exaggerates differences between layers. The slab's free faces can set its gap. The melt's height is fixed by an assumed volume for each oxide, which the added thickness mostly repeats.", "note": "This is one small glass. Its step scatters from glass to glass by 0.6 to 1.2 V, depending on the layer, so only the mean of many is a prediction. A state's shares are as the DFT code divides it among the atoms, and another division would give other shares.", "zero_of_the_shifts": "The blank only adds HfO₂ to HfO₂, which should shift nothing, yet its vacuum step lies 0.21 ± 0.05 V from that of the stack with no layer, for an unknown cause. So the zero of these shifts is unsure by about that much, and those from the blank were mostly more negative than the measured ones.", "threshold_shift_of_all_cells_V": {"mean": 0.1, "standard_error": 0.074, "cells": 126, "mean_from_the_stack_with_no_layer": 0.311}, "r2SCAN": {"vacuum_step_hafnia_less_silica_eV": -2.226, "slab_gap_eV": 3.58, "highest_filled_state_shares": {"O": 0.96, "Si": 0.03, "Hf": 0.0, "Ga": 0.01}, "lowest_empty_state_shares": {"O": 0.38, "Si": 0.0, "Hf": 0.6, "Ga": 0.01}, "threshold_shift_V": 1.166, "largest_force_left_eV_per_angstrom": 0.108, "dopants": {"Ga": {"effective_coordination_number": 4.04, "oxygen_bond_angstrom": 1.845, "share_of_its_oxygens_on_Si": 0.62, "share_of_its_oxygens_on_Hf": 0.62}}, "Si_O_Si_bridges": 40, "oxygens_on_one_Si": 16, "O_O_bonds": 0}, "structure_from_the_learned_potentials": {"cell_angstrom": [10.5, 10.5, 28.0], "elements": "O O Si O O O O Si Si O O Si O O O Si O O Si Si Si O O Si O O O Si O O Si Si O O O O O Si Si O O O Si Si O O Si O O Si O O O O O O O O O Si O Si Si O O O O Si Si O O Si Hf O O O Hf Hf O O O Hf O Hf O Hf Hf O O Hf Hf O O O O Hf O O O O Hf Hf O Hf Hf O O O O O O O O O Hf Hf Hf Hf O O O O O Hf O O Hf O O O O Hf O O O Hf Hf O O O Hf O O O Ga O Ga O O O Ga Ga O O", "tags": "1000101110101100011011011111001100111011010100010001010111100101000010001122121211112122222221222112121221121122111212221221111111121222112212211111111111", "positions_angstrom": [[3.136, 2.221, 12.198], [0.514, 7.755, 8.217], [7.578, 5.099, 6.256], [5.448, 2.96, 7.61], [10.301, 0.682, 11.401], [6.96, 9.418, 6.038], [0.108, 8.672, 10.901], [2.316, 3.399, 12.929], [2.55, 0.582, 9.606], [1.35, 4.02, 5.671], [9.804, 4.575, 15.02], [0.034, 3.964, 6.656], [1.315, 1.624, 9.476], [4.02, 0.231, 14.093], [3.249, 5.728, 5.901], [6.077, 6.374, 8.509], [7.47, 6.648, 5.682], [9.834, 6.256, 9.895], [10.307, 1.532, 10.024], [3.808, 7.034, 6.666], [8.204, 2.934, 10.992], [9.709, 2.979, 10.349], [5.039, 7.69, 5.837], [9.784, 8.925, 14.012], [2.379, 4.605, 11.862], [7.404, 9.332, 10.604], [7.617, 1.43, 10.737], [4.919, 6.818, 12.647], [6.71, 7.757, 7.942], [0.316, 5.029, 7.847], [6.735, 0.245, 10.042], [5.111, 10.368, 15.216], [4.504, 6.445, 8.039], [2.979, 3.756, 7.742], [9.088, 2.035, 15.024], [2.278, 10.364, 11.138], [8.302, 3.293, 12.56], [4.164, 3.02, 8.567], [10.03, 7.169, 11.2], [8.444, 9.201, 13.108], [4.05, 3.232, 5.419], [1.935, 6.175, 9.77], [5.555, 2.891, 6.003], [0.781, 9.934, 11.696], [9.461, 0.794, 8.85], [3.743, 1.508, 8.975], [9.966, 0.881, 7.32], [5.327, 0.338, 10.863], [0.534, 10.145, 7.007], [2.902, 4.169, 6.151], [2.411, 9.718, 8.747], [6.022, 6.374, 10.095], [6.595, 4.036, 5.491], [7.314, 3.968, 10.235], [0.008, 2.388, 7.043], [6.062, 7.955, 12.472], [8.529, 7.146, 11.795], [3.491, 6.991, 11.877], [4.477, 6.887, 17.429], [0.559, 6.25, 8.858], [9.084, 4.483, 6.09], [7.548, 8.437, 11.941], [1.488, 8.949, 7.661], [4.423, 3.768, 9.958], [8.576, 0.774, 6.51], [6.12, 1.372, 5.828], [6.996, 5.216, 7.791], [7.029, 0.372, 6.764], [2.177, 6.102, 11.377], [2.605, 8.134, 6.775], [6.599, 0.377, 8.389], [6.583, 7.89, 6.318], [0.279, 6.133, 15.828], [10.284, 9.195, 18.362], [6.395, 5.616, 22.573], [1.476, 0.368, 20.767], [5.055, 4.311, 14.256], [2.587, 9.115, 21.049], [5.682, 2.658, 13.474], [9.253, 3.866, 20.569], [8.139, 3.697, 17.381], [0.832, 7.399, 18.67], [6.699, 5.649, 18.941], [9.763, 3.115, 16.642], [3.953, 2.118, 22.538], [4.724, 1.212, 12.552], [0.0, 0.365, 22.155], [4.006, 0.369, 20.573], [9.201, 2.118, 22.529], [2.59, 2.118, 21.058], [7.837, 5.615, 21.046], [9.2, 5.621, 22.525], [6.396, 9.111, 22.574], [3.134, 3.94, 14.26], [1.144, 2.116, 22.581], [5.251, 0.362, 22.158], [4.003, 3.865, 20.574], [7.409, 9.034, 18.941], [9.318, 9.638, 15.424], [6.722, 3.864, 20.767], [2.51, 3.923, 18.235], [5.25, 7.363, 22.152], [4.247, 3.861, 17.485], [5.251, 3.864, 22.159], [7.839, 2.115, 21.051], [9.748, 6.837, 17.361], [2.106, 5.749, 19.001], [1.473, 3.866, 20.768], [5.441, 5.248, 12.426], [5.139, 0.729, 16.598], [9.25, 7.365, 20.562], [6.723, 0.364, 20.764], [4.753, 8.82, 15.656], [6.046, 4.968, 15.895], [6.138, 0.359, 18.289], [10.498, 3.866, 22.157], [5.906, 7.502, 18.722], [2.587, 5.618, 21.052], [1.142, 5.618, 22.575], [9.254, 0.37, 20.567], [10.138, 7.429, 14.505], [4.001, 7.363, 20.568], [6.396, 2.112, 22.578], [3.323, 8.716, 17.149], [2.227, 8.898, 18.96], [6.988, 7.625, 16.86], [1.192, 0.367, 18.38], [0.984, 4.318, 16.951], [10.356, 1.547, 17.634], [1.743, 7.336, 16.804], [2.25, 10.352, 16.839], [10.498, 7.365, 22.149], [4.835, 9.261, 18.465], [1.47, 7.366, 20.757], [3.953, 9.114, 22.524], [7.837, 9.115, 21.044], [6.245, 4.031, 17.887], [0.853, 2.905, 13.299], [6.721, 7.365, 20.756], [1.145, 9.113, 22.574], [8.642, 8.792, 17.276], [9.202, 9.116, 22.519], [3.951, 5.618, 22.529], [0.592, 9.585, 13.291], [5.555, 6.882, 15.886], [0.764, 6.558, 12.097], [9.658, 3.279, 13.667], [2.293, 2.05, 18.925], [6.385, 2.213, 18.82], [6.529, 0.085, 14.427], [8.052, 0.575, 15.248], [5.77, 4.68, 10.668], [7.738, 0.155, 17.054], [4.694, 6.555, 14.263]]}, "structure_after_r2SCAN": {"cell_angstrom": [10.5, 10.5, 28.0], "elements": "O O Si O O O O Si Si O O Si O O O Si O O Si Si Si O O Si O O O Si O O Si Si O O O O O Si Si O O O Si Si O O Si O O Si O O O O O O O O O Si O Si Si O O O O Si Si O O Si Hf O O O Hf Hf O O O Hf O Hf O Hf Hf O O Hf Hf O O O O Hf O O O O Hf Hf O Hf Hf O O O O O O O O O Hf Hf Hf Hf O O O O O Hf O O Hf O O O O Hf O O O Hf Hf O O O Hf O O O Ga O Ga O O O Ga Ga O O", "tags": "1000101110101100011011011111001100111011010100010001010111100101000010001122121211112122222221222112121221121122111212221221111111121222112212211111111111", "positions_angstrom": [[3.108, 2.275, 12.217], [0.514, 7.755, 8.217], [7.578, 5.099, 6.256], [5.448, 2.96, 7.61], [10.296, 0.758, 11.417], [6.96, 9.418, 6.038], [0.09, 8.75, 10.907], [2.273, 3.446, 12.942], [2.546, 0.584, 9.606], [1.35, 4.02, 5.671], [9.652, 4.64, 14.984], [0.034, 3.964, 6.656], [1.314, 1.626, 9.466], [3.824, 0.325, 14.086], [3.249, 5.728, 5.901], [6.077, 6.374, 8.509], [7.47, 6.648, 5.682], [9.844, 6.294, 9.913], [10.304, 1.557, 10.008], [3.808, 7.034, 6.666], [8.199, 2.963, 10.937], [9.705, 3.011, 10.3], [5.039, 7.69, 5.837], [9.678, 9.018, 14.031], [2.346, 4.649, 11.875], [7.396, 9.362, 10.584], [7.623, 1.454, 10.708], [4.908, 6.856, 12.602], [6.71, 7.757, 7.942], [0.316, 5.029, 7.847], [6.722, 0.273, 10.038], [4.869, 10.436, 15.234], [4.504, 6.445, 8.039], [2.979, 3.756, 7.742], [8.9, 2.094, 14.993], [2.261, 10.397, 11.156], [8.274, 3.341, 12.501], [4.164, 3.02, 8.567], [10.043, 7.237, 11.196], [8.352, 9.31, 13.11], [4.05, 3.232, 5.419], [1.937, 6.172, 9.755], [5.555, 2.891, 6.003], [0.756, 10.0, 11.725], [9.461, 0.794, 8.85], [3.743, 1.508, 8.975], [9.966, 0.881, 7.32], [5.333, 0.382, 10.898], [0.534, 10.145, 7.007], [2.902, 4.169, 6.151], [2.411, 9.718, 8.747], [6.03, 6.389, 10.098], [6.595, 4.036, 5.491], [7.3, 3.989, 10.178], [0.008, 2.388, 7.043], [6.06, 7.981, 12.458], [8.553, 7.226, 11.825], [3.492, 7.024, 11.822], [4.145, 6.994, 17.456], [0.559, 6.25, 8.858], [9.084, 4.483, 6.09], [7.532, 8.488, 11.925], [1.488, 8.949, 7.661], [4.419, 3.774, 9.959], [8.576, 0.774, 6.51], [6.12, 1.372, 5.828], [6.996, 5.216, 7.791], [7.029, 0.372, 6.764], [2.173, 6.138, 11.359], [2.605, 8.134, 6.775], [6.599, 0.377, 8.389], [6.583, 7.89, 6.318], [0.064, 6.213, 15.841], [9.893, 9.31, 18.45], [5.724, 5.754, 22.652], [0.805, 0.506, 20.846], [4.999, 4.376, 14.254], [1.916, 9.253, 21.128], [5.635, 2.698, 13.538], [8.582, 4.005, 20.648], [7.891, 3.833, 17.323], [0.475, 7.52, 18.665], [6.419, 5.789, 19.001], [9.527, 3.211, 16.626], [3.282, 2.256, 22.616], [4.688, 1.254, 12.584], [-0.671, 0.503, 22.233], [3.335, 0.507, 20.652], [8.53, 2.256, 22.607], [1.919, 2.256, 21.137], [7.166, 5.754, 21.124], [8.529, 5.759, 22.603], [5.725, 9.249, 22.652], [3.098, 4.002, 14.265], [0.473, 2.254, 22.66], [4.58, 0.501, 22.237], [3.332, 4.003, 20.653], [7.033, 9.173, 18.965], [9.131, 9.687, 15.452], [6.051, 4.002, 20.845], [2.252, 4.052, 18.378], [4.579, 7.501, 22.23], [4.029, 3.908, 17.735], [4.58, 4.002, 22.238], [7.168, 2.253, 21.13], [9.455, 6.962, 17.314], [1.646, 5.863, 19.072], [0.802, 4.004, 20.847], [5.426, 5.28, 12.422], [4.892, 0.833, 16.604], [8.579, 7.503, 20.641], [6.052, 0.503, 20.843], [4.439, 8.919, 15.714], [5.743, 5.042, 16.012], [5.879, 0.462, 18.29], [9.827, 4.004, 22.236], [5.572, 7.627, 18.715], [1.916, 5.756, 21.13], [0.472, 5.757, 22.654], [8.584, 0.508, 20.645], [10.018, 7.507, 14.484], [3.33, 7.502, 20.646], [5.724, 2.25, 22.656], [2.993, 8.876, 17.217], [1.822, 9.028, 19.013], [6.67, 7.72, 16.894], [0.802, 0.486, 18.411], [0.741, 4.394, 17.01], [9.962, 1.576, 17.585], [1.464, 7.46, 16.847], [1.933, 10.505, 16.907], [9.827, 7.504, 22.228], [4.499, 9.398, 18.534], [0.799, 7.504, 20.836], [3.282, 9.252, 22.603], [7.166, 9.253, 21.122], [6.038, 4.136, 17.972], [0.81, 2.98, 13.354], [6.05, 7.503, 20.835], [0.474, 9.251, 22.652], [8.325, 8.892, 17.296], [8.531, 9.255, 22.598], [3.28, 5.757, 22.608], [0.501, 9.668, 13.324], [5.243, 6.972, 15.918], [0.785, 6.641, 12.089], [9.589, 3.304, 13.65], [1.786, 2.209, 18.997], [6.27, 2.289, 18.9], [6.309, 0.083, 14.454], [7.862, 0.626, 15.214], [5.766, 4.691, 10.662], [7.455, 0.23, 17.019], [4.631, 6.63, 14.218]]}, "run_times": ["melt and quench of 2 cells with the learned potential PET-MAD, 64 runs (154 atoms): 1,950 to 4,652 s each on 4 vCPUs (AMD EPYC, Intel Xeon).", "r²SCAN relaxation, 128 runs (154 atoms): 86 to 663 s each on 16 vCPUs (AMD EPYC, Intel Xeon).", "HSE06 single point, 4 runs (154 atoms): 330 to 685 s each on 16 vCPUs (AMD EPYC, Intel Xeon)."]}